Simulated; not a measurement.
{"material": "amorphous Zn₅₄Ge₃₀Sn₁₆ oxide", "nominal_atomic_percent": {"Ge": 12.2, "O": 59.35, "Sn": 6.5, "Zn": 21.95}, "how_its_cells_were_made": "The learned potential PET-MAD-S 1.6 cooled 6 melts of about 100 atoms (starting temperature 2800 to 3700 K) at 62 to 81 K/ps, with its pressure corrected to DFT's, to 45% of their starting temperature, and then to 300 K in a few ps. VASP, in r²SCAN+rVV10 without spin, then relaxed each glass's atoms and volume at 0 K. Springs kept the hot anions from pairing. So fast a quench leaves more disorder than a real glass has, and the composition may really crystallise or unmix.", "cell": "Number 2 of 6. One cell's values scatter about the glass's.", "atoms_in_the_cell": {"Ge": 12, "O": 58, "Sn": 6, "Zn": 22}, "structure": {"method": "A learned potential's quench, last relaxed in r²SCAN+rVV10 by our DFT code.", "cubic_cell_side_angstrom": 10.708, "positions_angstrom": {"Ge": [[5.65, 10.69, 2.77], [5.17, 7.52, 4.97], [5.06, 6.01, 7.31], [10.35, 0.8, 9.56], [5.47, 4.76, 0.55], [7.96, 6.71, 0.21], [2.52, 0.52, 2.1], [1.22, 4.69, 3.89], [2.42, 8.05, 8.03], [5.69, 0.64, 8.02], [2.31, 9.86, 10.19], [7.07, 5.6, 3.17]], "O": [[6.22, 1.47, 3.53], [1.18, 8.3, 2.99], [4.35, 4.28, 7.73], [4.47, 5.9, 5.63], [7.48, 2.4, 5.73], [4.26, 3.33, 4.76], [2.43, 1.66, 6.17], [3.96, 10.15, 10.69], [9.58, 0.8, 4.42], [3.49, 6.62, 8.15], [3.1, 2.01, 1.35], [1.55, 10.22, 1.05], [2.01, 8.17, 9.81], [2.57, 5.07, 2.88], [8.79, 8.96, 6.83], [6.09, 0.42, 1.09], [5.8, 7.63, 6.8], [8.7, 2.26, 2.04], [0.75, 7.91, 7.47], [10.46, 5.57, 3.71], [4.53, 7.05, 3.32], [1.69, 4.86, 5.59], [6.21, 9.84, 8.71], [6.18, 6.22, 10.69], [6.25, 9.32, 3.61], [8.53, 4.99, 0.22], [9.18, 9.85, 2.36], [5.1, 0.57, 6.38], [10.69, 2.26, 10.55], [6.84, 6.73, 4.52], [8.68, 0.59, 10.39], [8.46, 7.15, 9.15], [0.85, 2.97, 3.62], [5.73, 4.72, 2.34], [7.32, 8.52, 0.39], [1.91, 3.52, 8.03], [3.11, 9.62, 7.87], [6.03, 3.15, 10.69], [0.81, 10.25, 5.62], [1.54, 0.53, 9.36], [9.59, 5.73, 6.6], [9.29, 3.8, 8.5], [3.76, 8.64, 5.17], [10.1, 1.0, 7.83], [0.59, 4.33, 1.21], [6.51, 5.26, 8.01], [0.69, 5.57, 9.25], [10.37, 9.64, 9.66], [10.2, 3.07, 5.96], [1.28, 0.59, 3.33], [7.93, 6.71, 2.15], [7.92, 4.23, 3.84], [6.95, 1.85, 8.3], [3.89, 10.49, 2.93], [9.8, 7.5, 0.63], [4.38, 1.55, 8.88], [3.76, 4.69, 0.09], [9.58, 8.1, 4.23]], "Sn": [[0.61, 1.59, 5.19], [10.67, 9.73, 3.77], [8.12, 2.09, 3.9], [3.09, 3.65, 6.31], [9.06, 9.46, 0.46], [10.22, 4.25, 10.23]], "Zn": [[2.67, 5.04, 9.16], [7.88, 8.43, 3.38], [9.73, 7.51, 6.05], [5.97, 3.46, 8.61], [4.56, 1.49, 0.12], [3.39, 10.3, 6.06], [2.46, 3.9, 1.3], [9.29, 4.67, 5.08], [10.62, 7.44, 9.38], [8.68, 2.27, 7.28], [0.24, 4.42, 7.33], [8.37, 5.52, 8.08], [10.57, 2.62, 1.91], [2.51, 1.65, 8.24], [5.6, 2.11, 5.33], [10.4, 9.84, 7.22], [7.51, 1.88, 0.56], [2.95, 8.09, 3.42], [4.27, 5.06, 3.76], [7.32, 8.44, 7.85], [10.42, 7.04, 2.46], [5.74, 9.45, 10.55]]}}, "density": {"method": "The volume that VASP's r²SCAN+rVV10 gave after the learned potential's quench.", "known_error": "It was 4% from the measured density (root mean square) in 45 oxide glasses and dense films.", "g_per_cm3": 5.34}, "thermal_conductivity": {"method": "Calculated by the harmonic theory of Allen and Feldman, in r²SCAN+rVV10 without spin, by our plane-wave PAW DFT code. That relaxed the cell's atoms again at its volume, to 0.003 eV/Å, and found its force constants by perturbation theory, at 500 eV and Γ. They were interpolated to 4×4×4 wavevectors, with the long-ranged forces of the Born charges. A mode's diffusivity sums its couplings to the others by the heat flux, and we gave that sum's delta function a Gaussian's standard deviation of 1 meV, which is four spacings of the lower half of the modes. The modes have Bose–Einstein statistics, and the structure is frozen at every temperature. Anharmonicity, the long free paths of sound waves, any electrons' heat and a film's interfaces are left out.", "known_error": "It usually reads low, and it failed its check on films. For about 55 bulk oxide glasses at room temperature, it gave a median 0.8 of the measured value, and 0.65 to 1.1 for eight in ten. About a quarter of those were measured as diffusivities, which we multiplied by our own heat capacities. For 19 oxide and nitride films the median was 0.8 too, but that range was 0.5 to 1.6, and it predicted the changes between one laboratory's films no better than assuming none. In–Zn and In–Ga–Zn oxides read 0.45 to 0.75, and no oxide of Hf or Zr could be checked. Other temperatures are nearly unchecked, and the cold values can be much lower still, as Si₃N₄'s was at 100 K.", "cautions": ["Some of these results are doubtful; see the notes after them."], "at_300_k_w_per_m_k": 0.706, "along_x_y_and_z_at_300_k_w_per_m_k": [0.746, 0.7, 0.673], "by_temperature_w_per_m_k": {"100 K": 0.419, "150 K": 0.539, "200 K": 0.617, "250 K": 0.669, "300 K": 0.706, "400 K": 0.751, "500 K": 0.776, "600 K": 0.791}, "notes_on_the_results": {"cautions": ["In this cell, some interpolated modes away from Γ are imaginary, and are left out."]}}, "dielectric_response": {"method": "Perturbation theory in r²SCAN+rVV10 by our DFT code, on a shifted 2×2×2 mesh, with the ions' part from the harmonic modes at Γ. One soft mode can dominate that part in a cell.", "known_error": "These weren't themselves checked against measurements. In 356 oxide cells both constants were a median 2% above those of a method in VASP, whose static constant erred by about 25% against measured oxides. That one was 1.6 to 1.8 times too high for five of nine films with much La or Zr, and only 0.4 to 0.6 of the four highest measured constants, those of Nb₂O₅, SrTa₂O₆, LaLuO₃ and a bismuth borate.", "electronic_dielectric_constant": 3.77, "static_dielectric_constant": 11.5, "mean_born_charges_e": {"Ge": 3.49, "O": -1.94, "Sn": 3.77, "Zn": 2.17}}, "run_times": ["r²SCAN+rVV10 relaxation, perturbation theory with a field and Allen–Feldman sums in our DFT code (98 atoms): 788 s on 16 vCPUs (AMD EPYC)."]}